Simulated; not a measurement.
{"formula": "Sr2Pt3ZnGa4", "space_group": "P-4m2", "property": "plasma frequency and Fermi velocity", "method": {"name": "r²SCAN", "program": "The DFT code and BoltzTraP2 26.3.1", "known_error": "In our tests on 28 metals, its plasma frequencies missed the measured ones by 13% in the median and were mostly too high, most of all in the magnets Fe and FeSn, at 1.7 and 2.6 times the measured."}, "notes": ["BoltzTraP2 interpolated the bands from 660 irreducible k-points. The sums over the Fermi surface are at 300 K, without spin–orbit coupling. The plasma frequency is Drude's, unscreened. All electrons are taken to have one mean free path λ, which isn't calculated. Correlations that make electrons heavier are left out."], "structure": {"cell": {"a": 4.379, "c": 10.371}, "sites": [["Sr", "2g", 0, 0.5, 0.249], ["Pt", "1a", 0, 0, 0], ["Pt", "2g", 0, 0.5, 0.6273], ["Zn", "1b", 0.5, 0.5, 0], ["Ga", "1c", 0.5, 0.5, 0.5], ["Ga", "1d", 0, 0, 0.5], ["Ga", "2g", 0, 0.5, 0.8719]], "relaxed_in": "r²SCAN", "starting_structure": "a calculated one from the Alexandria database"}, "values": {"plasma_frequency_eV": 4.83, "rms_fermi_velocity_1e5_m_per_s": 6.26, "resistivity_times_mean_free_path_1e-16_ohm_m2": 13.7, "lowest_plasma_frequency_eV": 3.41, "highest_plasma_frequency_eV": 5.4, "resistivity_times_mean_free_path_along_best_axis_1e-16_ohm_m2": 10.8, "resistivity_times_mean_free_path_along_worst_axis_1e-16_ohm_m2": 29.7}, "ground_state": {"method": "r²SCAN", "program": "dft", "energy_above_hull_meV_per_atom": 13, "magnetic_order": "none"}, "notes_on_the_results": {"notes": ["The plasma frequency is 5.40 eV in the ab plane and 3.41 along c, with a root mean square of 4.83. On their own k-mesh, these sums have 0.45 states per eV and atom at the Fermi level.", "The resistivity times λ is 10.8 × 10⁻¹⁶ Ω m² in the ab plane and 29.7 along c, with a harmonic mean of 13.7."]}, "run_times": {"this_property": ["r²SCAN single point with band energies (10 atoms, 256 k-points, bands at 50 k-points): 39 s on 4 vCPUs (AMD EPYC).", "r²SCAN single point with band energies, 6 runs (10 atoms, 256 k-points): from 17 s (bands at 115 k-points) to 41 s (bands at 660 k-points) on 16 vCPUs, summing to 3.0 min.", "BoltzTraP2, band interpolation and Boltzmann transport, 4 runs (10 atoms, 8 bands): from 6 s (50 irreducible k-points) to 9 s (660 irreducible k-points) on 4 vCPUs (AMD EPYC), summing to 29 s.", "Together these used 53 vCPU-minutes."]}}